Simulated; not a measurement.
{"formula": "AgScSnSe3", "space_group": "Cmcm", "property": "orbital make-up of the electronic states", "method": {"name": "r²SCAN, with Löwdin's projections of the states", "program": "our DFT code", "known_error": "In our tests on 61 crystals, our DFT code and VASP agreed within 0.05 eV on a centre and 1 point on a share nine times in ten, but another choice of orbitals often changes a share by 10 to 60% of itself, and typically moves a centre by 0.1 eV, or by 0.3 for an early metal's d and 0.7 for a metal's p."}, "notes": ["Our DFT code projects the states on free atoms' orbitals, made orthogonal by Löwdin's method, and our own script averages over energy, so counts and shares are approximate.", "A shell's centre is the mean energy of the middle 80% of its filled states, over all its element's atoms, and its marks are the means around their 10% and 90% points. Its count includes its share of the bonds, so a formally empty shell has one too.", "Energies are from the valence-band top, and states are counted down to −12 eV, or −17 for Sc 3d, Sn 5s, Sn 5p and Se 4p. A shell may have gaps between its marks, so its centre is a mean and needn't be a level. Weight in a distant band can pull a mark far out, and the centre too.", "The shares of the highest filled and the lowest empty state are means over any states that are degenerate with them. Those within 0.3 eV can differ, since a flatter band nearby can outweigh that state.", "The rest of the states lies in shells that aren't named, such as most elements' outer s, or in no orbital, as between the atoms. Most metals' empty p shells aren't projected on, so their neighbours' counts and shares take in part of that weight.", "The d shell of Sc is wide enough to take in part of the neighbours' states, so its weight in the filled states can be too high.", "These states are calculated without spin–orbit coupling, which would split Se 4p and Sn 5p.", "The remaining notes are on the crystal's structure and ground state.", "r²SCAN puts Cu's and Ag's filled d levels too high, so such a compound's gap is typically 0.6 to 1.1 eV too narrow, and can close."], "caution": "The crystal's structure or ground state is in some doubt; see the notes after the results.", "structure": {"cell": {"a": 3.925, "b": 14.35, "c": 10.698}, "sites": [["Ag", "4c", 0, 0.3345, 0.25], ["Sc", "4a", 0, 0, 0], ["Sn", "4c", 0, 0.6765, 0.25], ["Se", "4c", 0, 0.0422, 0.25], ["Se", "8f", 0, 0.371, 0.0195]], "relaxed_in": "r²SCAN", "starting_structure": "a calculated one from the Open Quantum Materials Database"}, "values": {"filled_shells": {"Ag 4d": {"electrons_per_atom": 9.8, "centre_eV": -4.15, "lower_mark_eV": -4.8, "upper_mark_eV": -2.7}, "Sc 3d": {"electrons_per_atom": 1.6, "centre_eV": null, "lower_mark_eV": null, "upper_mark_eV": -1.1}, "Sn 5s": {"electrons_per_atom": 1.8, "centre_eV": -6.16, "lower_mark_eV": -9.0, "upper_mark_eV": -0.9}, "Sn 5p": {"electrons_per_atom": 1.9, "centre_eV": null, "lower_mark_eV": null, "upper_mark_eV": -1.4}, "Se 4p": {"electrons_per_atom": 4.7, "centre_eV": -2.51, "lower_mark_eV": -4.9, "upper_mark_eV": -0.9}}, "shares_within_0.3_eV_of_the_valence_band_top_percent": {"Se 4p": 63, "Sn 5s": 12, "Ag 4d": 10, "Sn 5p": 8, "Sc 3d": 4, "the rest": 3}, "shares_within_0.3_eV_of_the_conduction_band_bottom_percent": {"Sn 5p": 35, "Sc 3d": 24, "Se 4p": 20, "Ag 4d": 3, "Sn 5s": 1, "the rest": 16}, "shares_of_the_highest_filled_state_percent": {"Se 4p": 53, "Ag 4d": 16, "Sn 5p": 14, "Sn 5s": 12, "the rest": 5}, "shares_of_the_lowest_empty_state_percent": {"Sn 5p": 33, "Sc 3d": 29, "Se 4p": 17, "Ag 4d": 3, "the rest": 19}}, "ground_state": {"method": "r²SCAN", "program": "our DFT code", "energy_above_hull_meV_per_atom": 50, "magnetic_order": "none"}, "notes_on_the_results": {"notes": ["Part of Sc 3d lies far down, among the s bands, which pull its lower mark down to −8.7 eV, and can pull its centre too, which comes out at −2.55 eV, so neither is given as a value.", "Part of Sn 5p lies far down, among the s bands, which pull its lower mark down to −11.2 eV, and can pull its centre too, which comes out at −3.95 eV, so neither is given as a value.", "The remaining notes are on the crystal's structure and ground state.", "The crystal's relaxation moved far from the starting structure."]}, "run_times": {"this_property": ["Our DFT code, r²SCAN single point with density of states (12 atoms, 192 k-points, 1,350-point k-mesh for the density of states): 66 s on 16 vCPUs (Intel Xeon)."]}}